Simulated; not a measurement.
{"material": "amorphous GeO₂ on Si₃Ge", "family": "amorphous insulators on silicon, germanium and other cubic channels", "design": {"channel": "Si3Ge", "host": "Ge", "guest": null, "share": 0.3, "nitrogen": 0}, "what": "one periodic stack of amorphous GeO₂ and Si₃Ge(001), with two interfaces", "formula": "Ge67O102Si64", "method": "A stack is periodic, with two abrupt interfaces on Si₃Ge(001), and has no native oxide, interlayer, hydrogen or fixed charge. The insulator has just enough extra anions to take the electrons of the faces' cut bonds. The channel is an unstrained, ordered cell of eight atoms, and not a random alloy. The insulator was melted and quenched between the faces by the learned potential PET-MAD, with every mass set to 25 u, under restraints that keep the channel whole, its back bonds free of anions, the anions apart and the film unpolarised. Then r²SCAN relaxed it for up to about eight steps at one k-point, with the channel's inner planes held, and lined up the two sides by the potentials at their atoms. The insulator's edges are medians over 6 cells of the glass alone, which PET-MAD quenched and r²SCAN relaxed. They are from PBE0 with 1/ε∞ of exact exchange, in one snapshot of PET-MAD's zero-point and 300 K vibrations. The channel's edges are HSE06's at r²SCAN's lattice, with the valence edge raised as spin–orbit coupling raises r²SCAN's. The code is our DFT code, but for the channel's lattice and spin–orbit shift and the glass's ε∞, which are VASP's.", "check_against_measurements": {"summary": "This method failed its check, against internal photoemission from one group on 12 channels and photoemission from seven groups on silicon. Between channels, a change in the insulator's conduction edge over the channel's valence edge was 0.68 eV off (root mean square), where 0.5 was allowed and predicting no change gives 0.70. A change of insulator was 0.69 eV off for electrons, against 0.64, and 0.87 for holes, against 0.92. Without silica, both were about twice as far off as predicting no change. Against internal photoemission, the conduction edges of insulators other than silica lay 0.5 eV too low on silicon, on average, and 0.5 eV too high on germanium. Barriers for holes were 0.7 eV too high on average, and Al₂O₃'s and HfO₂'s on silicon 0.9 to 2.3 eV too high. Nine of the alloy channels weren't compared, SiGe among them. The channel's gap, which the barrier for electrons subtracts, is unchecked, as are the density, the permittivity and the bonds.", "properties": {}}, "caveats": ["The potential feels no long-range field, and it sets where the ions near the interface end up, and so the interface's dipole. Melting eight pairs again in r²SCAN moved their mean barriers by up to 0.7 eV, and the standard errors leave that out.", "A stack has a gap if r²SCAN gives it over 0.3 eV at its one k-point. The others are averaged in, and the mean is unsound if they are the majority.", "By our own rule, a cell is partly crystallised if its cations' strongest Bragg peak is over half a perfect crystal's. Glassy ones have 0.15 to 0.4 of it, and some lie between.", "The hybrid's gaps of these glasses can miss those of real films by about 2 eV either way. Silica's is 9.9 eV against a measured 8.9 (Afanas'ev and Stesmans, 2000)."], "this_stack": {"electron_barrier_ev": 1.94, "hole_barrier_ev": 3.789, "r2scan_gap_at_one_k_point_ev": 0.029}, "mean_of_all_stacks": {"electron_barrier_ev": 1.039, "hole_barrier_ev": 4.691, "percent_with_a_gap": 50.0}, "partly_crystallised": false, "strongest_bragg_peak_of_the_cations": 0.268, "mean_atom_of_the_channel_faces": {"bonds_to_insulator_anions": 2.125, "bonds_to_insulator_cations": 0.0, "bonds_along_the_face": 0.0, "share_with_under_four_bonds": 0.0}, "largest_force_left_ev_angstrom": 0.086, "quench_ps": 14.4, "structure_from_learned_potential": {"lattice_angstrom": [[10.99, 0.0, 0.0], [0.0, 10.99, 0.0], [0.0, 0.0, 34.106]], "sites_fractional": [["Si", 0.0339, 0.005, 0.4012], ["Si", 0.2195, 0.2278, 0.4018], ["Si", 0.0099, 0.513, 0.4009], ["Si", 0.23, 0.7064, 0.405], ["Si", 0.5098, 0.0952, 0.4145], ["Si", 0.7424, 0.2114, 0.4016], ["Si", 0.5246, 0.5126, 0.4054], ["Si", 0.732, 0.7195, 0.4106], ["Ge", 0.1172, 0.371, 0.3614], ["Si", 0.3758, 0.1331, 0.3624], ["Ge", 0.1381, 0.861, 0.3629], ["Si", 0.3815, 0.6171, 0.3643], ["Ge", 0.6309, 0.3664, 0.3653], ["Si", 0.8892, 0.116, 0.3623], ["Ge", 0.6428, 0.853, 0.3621], ["Si", 0.8711, 0.6311, 0.3631], ["Si", 0.997, 0.2471, 0.321], ["Ge", 0.2556, 0.9988, 0.3227], ["Si", 0.9987, 0.7514, 0.3225], ["Ge", 0.2525, 0.4974, 0.3227], ["Si", 0.5002, 0.2543, 0.3223], ["Ge", 0.7547, 0.9991, 0.3223], ["Si", 0.4953, 0.7474, 0.3232], ["Ge", 0.75, 0.4984, 0.323], ["Si", 0.1236, 0.1264, 0.282], ["Si", 0.3764, 0.3736, 0.282], ["Si", 0.1236, 0.6264, 0.282], ["Si", 0.3764, 0.8736, 0.282], ["Si", 0.6236, 0.1264, 0.282], ["Si", 0.8764, 0.3736, 0.282], ["Si", 0.6236, 0.6264, 0.282], ["Si", 0.8764, 0.8736, 0.282], ["Si", 0.9986, 0.0014, 0.2426], ["Si", 0.2514, 0.2486, 0.2426], ["Si", 0.9986, 0.5014, 0.2426], ["Si", 0.2514, 0.7486, 0.2426], ["Si", 0.4986, 0.0014, 0.2426], ["Si", 0.7514, 0.2486, 0.2426], ["Si", 0.4986, 0.5014, 0.2426], ["Si", 0.7514, 0.7486, 0.2426], ["Ge", 0.1236, 0.3736, 0.2023], ["Si", 0.3764, 0.1264, 0.2023], ["Ge", 0.1236, 0.8736, 0.2023], ["Si", 0.3764, 0.6264, 0.2023], ["Ge", 0.6236, 0.3736, 0.2023], ["Si", 0.8764, 0.1264, 0.2023], ["Ge", 0.6236, 0.8736, 0.2023], ["Si", 0.8764, 0.6264, 0.2023], ["Si", 0.9986, 0.2486, 0.1611], ["Ge", 0.2514, 0.0014, 0.1611], ["Si", 0.9986, 0.7486, 0.1611], ["Ge", 0.2514, 0.5014, 0.1611], ["Si", 0.4986, 0.2486, 0.1611], ["Ge", 0.7514, 0.0014, 0.1611], ["Si", 0.4986, 0.7486, 0.1611], ["Ge", 0.7514, 0.5014, 0.1611], ["Si", 0.1236, 0.1264, 0.1208], ["Si", 0.3764, 0.3736, 0.1208], ["Si", 0.1236, 0.6264, 0.1208], ["Si", 0.3764, 0.8736, 0.1208], ["Si", 0.6236, 0.1264, 0.1208], ["Si", 0.8764, 0.3736, 0.1208], ["Si", 0.6236, 0.6264, 0.1208], ["Si", 0.8764, 0.8736, 0.1208], ["Si", 0.0018, 0.0012, 0.081], ["Si", 0.2528, 0.2503, 0.0801], ["Si", 0.0045, 0.5017, 0.0815], ["Si", 0.2466, 0.7536, 0.0805], ["Si", 0.4993, 0.9982, 0.0813], ["Si", 0.7497, 0.2537, 0.0821], ["Si", 0.4968, 0.5043, 0.0809], ["Si", 0.7514, 0.7463, 0.08], ["Ge", 0.1394, 0.3877, 0.0396], ["Si", 0.3808, 0.1267, 0.0409], ["Ge", 0.1118, 0.871, 0.0368], ["Si", 0.3928, 0.6497, 0.0434], ["Ge", 0.6197, 0.3743, 0.0405], ["Si", 0.8929, 0.1448, 0.0444], ["Ge", 0.6139, 0.8615, 0.0399], ["Si", 0.8856, 0.6281, 0.041], ["Si", 0.9939, 0.2852, 0.0007], ["Ge", 0.2682, 0.9844, 0.0012], ["Si", 0.0154, 0.72, 0.9929], ["Ge", 0.2597, 0.5429, 0.9994], ["Si", 0.5266, 0.2225, 0.0002], ["Ge", 0.7478, 0.0206, 0.013], ["Si", 0.502, 0.8244, 0.9786], ["Ge", 0.7763, 0.4828, 0.0034], ["O", 0.3011, 0.7978, 0.8104], ["Ge", 0.4098, 0.3059, 0.4649], ["Ge", 0.045, 0.4668, 0.8587], ["Ge", 0.2425, 0.7843, 0.4978], ["O", 0.6394, 0.1301, 0.9941], ["O", 0.1491, 0.8848, 0.7465], ["O", 0.9569, 0.7988, 0.8614], ["Ge", 0.4239, 0.4207, 0.7368], ["Ge", 0.7001, 0.7751, 0.7222], ["O", 0.5795, 0.4225, 0.7499], ["O", 0.4222, 0.4796, 0.6891], ["O", 0.8452, 0.9125, 0.611], ["O", 0.7306, 0.4307, 0.4915], ["O", 0.6756, 0.4405, 0.6736], ["Ge", 0.8894, 0.1884, 0.7038], ["Ge", 0.8558, 0.941, 0.6614], ["Ge", 0.08, 0.9865, 0.7137], ["O", 0.5167, 0.2634, 0.8709], ["O", 0.956, 0.7452, 0.9499], ["Ge", 0.6647, 0.5529, 0.5188], ["O", 0.7768, 0.1095, 0.5586], ["O", 0.1267, 0.1155, 0.4132], ["Ge", 0.8509, 0.9164, 0.8561], ["O", 0.7302, 0.8702, 0.6828], ["O", 0.8375, 0.0977, 0.6655], ["O", 0.7067, 0.3538, 0.92], ["O", 0.9972, 0.7316, 0.4973], ["O", 0.4105, 0.939, 0.5944], ["Ge", 0.647, 0.7991, 0.8066], ["Ge", 0.0254, 0.7414, 0.9028], ["O", 0.2509, 0.0465, 0.9532], ["Ge", 0.3867, 0.8135, 0.854], ["O", 0.4363, 0.8851, 0.5128], ["Ge", 0.4858, 0.8454, 0.5604], ["O", 0.1465, 0.8438, 0.9129], ["Ge", 0.9123, 0.611, 0.7602], ["Ge", 0.5887, 0.2478, 0.916], ["O", 0.4419, 0.3766, 0.5095], ["O", 0.3843, 0.1603, 0.4956], ["O", 0.9845, 0.9201, 0.4362], ["O", 0.3489, 0.9536, 0.8776], ["O", 0.2293, 0.3188, 0.6653], ["O", 0.8469, 0.7401, 0.7397], ["O", 0.6267, 0.0458, 0.6215], ["Ge", 0.4762, 0.0777, 0.6102], ["O", 0.1493, 0.9959, 0.8189], ["O", 0.0796, 0.2282, 0.9657], ["Ge", 0.7254, 0.9846, 0.5863], ["O", 0.1171, 0.6104, 0.4124], ["O", 0.4609, 0.425, 0.5842], ["O", 0.2832, 0.2201, 0.8173], ["O", 0.8759, 0.9655, 0.5068], ["O", 0.7968, 0.6353, 0.5365], ["Ge", 0.0986, 0.3884, 0.6852], ["O", 0.5375, 0.8353, 0.842], ["Ge", 0.0708, 0.2434, 0.9152], ["O", 0.7479, 0.8793, 0.8937], ["O", 0.3627, 0.8576, 0.9885], ["Ge", 0.6173, 0.2737, 0.8307], ["O", 0.9783, 0.0936, 0.7346], ["O", 0.668, 0.1131, 0.9092], ["Ge", 0.7145, 0.4032, 0.7226], ["O", 0.7911, 0.2608, 0.4417], ["O", 0.5146, 0.6221, 0.6301], ["O", 0.9193, 0.2233, 0.9051], ["Ge", 0.6821, 0.5108, 0.9174], ["O", 0.2054, 0.0687, 0.6966], ["O", 0.9762, 0.4652, 0.5067], ["O", 0.3703, 0.2695, 0.7395], ["O", 0.145, 0.475, 0.8189], ["O", 0.3535, 0.6932, 0.8861], ["O", 0.9341, 0.4427, 0.4331], ["Ge", 0.9054, 0.1106, 0.5283], ["O", 0.0289, 0.6103, 0.5741], ["O", 0.3261, 0.5158, 0.7643], ["O", 0.659, 0.424, 0.8252], ["O", 0.4815, 0.1779, 0.5704], ["O", 0.6755, 0.6446, 0.8062], ["O", 0.9715, 0.2972, 0.6779], ["Ge", 0.9115, 0.8477, 0.4756], ["O", 0.486, 0.2595, 0.9557], ["O", 0.001, 0.9002, 0.6788], ["O", 0.89, 0.3775, 0.9847], ["O", 0.7866, 0.7778, 0.4503], ["Ge", 0.3883, 0.176, 0.7808], ["O", 0.3635, 0.0223, 0.7701], ["O", 0.6266, 0.6181, 0.419], ["O", 0.04, 0.1129, 0.5553], ["Ge", 0.9496, 0.6033, 0.5293], ["O", 0.436, 0.6942, 0.5608], ["O", 0.3152, 0.5178, 0.9507], ["O", 0.4577, 0.9865, 0.4411], ["Ge", 0.2526, 0.1633, 0.6591], ["O", 0.9294, 0.0505, 0.8559], ["Ge", 0.1535, 0.1456, 0.8335], ["Ge", 0.1667, 0.5024, 0.7692], ["Ge", 0.2456, 0.9246, 0.7849], ["Ge", 0.1066, 0.5081, 0.6048], ["O", 0.6086, 0.6572, 0.7062], ["Ge", 0.4117, 0.573, 0.594], ["Ge", 0.8713, 0.3697, 0.477], ["O", 0.064, 0.5943, 0.8898], ["O", 0.643, 0.873, 0.5601], ["Ge", 0.4046, 0.3065, 0.554], ["O", 0.449, 0.4539, 0.4401], ["O", 0.2478, 0.2862, 0.5534], ["O", 0.1222, 0.388, 0.7359], ["O", 0.8061, 0.9716, 0.967], ["O", 0.7634, 0.2521, 0.7272], ["O", 0.4076, 0.1374, 0.6517], ["O", 0.2855, 0.7487, 0.4456], ["Ge", 0.8933, 0.2144, 0.8535], ["O", 0.7734, 0.8932, 0.8127], ["O", 0.131, 0.3665, 0.8907], ["Ge", 0.3723, 0.0081, 0.4855], ["O", 0.0294, 0.2368, 0.8246], ["O", 0.0779, 0.5191, 0.656], ["O", 0.5556, 0.9213, 0.9476], ["O", 0.1294, 0.6305, 0.9858], ["O", 0.7528, 0.1922, 0.832], ["O", 0.5144, 0.2292, 0.4341], ["O", 0.765, 0.5906, 0.8825], ["O", 0.1757, 0.1252, 0.6162], ["Ge", 0.5571, 0.5494, 0.6731], ["Ge", 0.2256, 0.978, 0.9084], ["O", 0.2556, 0.5617, 0.5999], ["O", 0.8424, 0.4838, 0.7386], ["O", 0.9305, 0.2355, 0.4989], ["O", 0.226, 0.948, 0.4845], ["O", 0.0543, 0.3592, 0.5939], ["O", 0.5389, 0.1978, 0.7939], ["O", 0.2661, 0.2947, 0.4409], ["O", 0.6543, 0.0845, 0.4027], ["O", 0.6082, 0.8401, 0.7584], ["Ge", 0.7679, 0.5374, 0.8336], ["Ge", 0.4172, 0.6077, 0.9243], ["O", 0.9055, 0.5875, 0.8111], ["Ge", 0.1259, 0.2239, 0.5792], ["O", 0.5021, 0.6925, 0.9585], ["O", 0.1586, 0.1212, 0.8882], ["O", 0.5276, 0.5145, 0.9042], ["Ge", 0.696, 0.9735, 0.93], ["O", 0.0705, 0.621, 0.7528], ["O", 0.8967, 0.4017, 0.8528], ["O", 0.7263, 0.5682, 0.9627]]}, "structure_after_r2scan": {"lattice_angstrom": [[10.99, 0.0, 0.0], [0.0, 10.99, 0.0], [0.0, 0.0, 34.106]], "sites_fractional": [["Si", 0.0303, 0.0071, 0.4032], ["Si", 0.2152, 0.2299, 0.402], ["Si", 0.0117, 0.5152, 0.402], ["Si", 0.2308, 0.7068, 0.4056], ["Si", 0.5105, 0.1006, 0.4173], ["Si", 0.7444, 0.2169, 0.4047], ["Si", 0.5206, 0.5179, 0.4055], ["Si", 0.7213, 0.7313, 0.409], ["Ge", 0.1162, 0.3741, 0.3608], ["Si", 0.3758, 0.1318, 0.3636], ["Ge", 0.1357, 0.8634, 0.364], ["Si", 0.3783, 0.6183, 0.3634], ["Ge", 0.6307, 0.3696, 0.3665], ["Si", 0.8866, 0.1188, 0.3634], ["Ge", 0.6312, 0.8654, 0.3618], ["Si", 0.8698, 0.6336, 0.3646], ["Si", 0.9963, 0.2466, 0.3212], ["Ge", 0.2552, 0.999, 0.3231], ["Si", 0.9981, 0.7514, 0.3232], ["Ge", 0.2519, 0.4982, 0.3219], ["Si", 0.5004, 0.254, 0.3232], ["Ge", 0.7544, 0.0012, 0.3228], ["Si", 0.4945, 0.7476, 0.3227], ["Ge", 0.7509, 0.5003, 0.3235], ["Si", 0.1236, 0.1264, 0.282], ["Si", 0.3764, 0.3736, 0.282], ["Si", 0.1236, 0.6264, 0.282], ["Si", 0.3764, 0.8736, 0.282], ["Si", 0.6236, 0.1264, 0.282], ["Si", 0.8764, 0.3736, 0.282], ["Si", 0.6236, 0.6264, 0.282], ["Si", 0.8764, 0.8736, 0.282], ["Si", 0.9986, 0.0014, 0.2426], ["Si", 0.2514, 0.2486, 0.2426], ["Si", 0.9986, 0.5014, 0.2426], ["Si", 0.2514, 0.7486, 0.2426], ["Si", 0.4986, 0.0014, 0.2426], ["Si", 0.7514, 0.2486, 0.2426], ["Si", 0.4986, 0.5014, 0.2426], ["Si", 0.7514, 0.7486, 0.2426], ["Ge", 0.1236, 0.3736, 0.2023], ["Si", 0.3764, 0.1264, 0.2023], ["Ge", 0.1236, 0.8736, 0.2023], ["Si", 0.3764, 0.6264, 0.2023], ["Ge", 0.6236, 0.3736, 0.2023], ["Si", 0.8764, 0.1264, 0.2023], ["Ge", 0.6236, 0.8736, 0.2023], ["Si", 0.8764, 0.6264, 0.2023], ["Si", 0.9986, 0.2486, 0.1611], ["Ge", 0.2514, 0.0014, 0.1611], ["Si", 0.9986, 0.7486, 0.1611], ["Ge", 0.2514, 0.5014, 0.1611], ["Si", 0.4986, 0.2486, 0.1611], ["Ge", 0.7514, 0.0014, 0.1611], ["Si", 0.4986, 0.7486, 0.1611], ["Ge", 0.7514, 0.5014, 0.1611], ["Si", 0.1236, 0.1264, 0.1208], ["Si", 0.3764, 0.3736, 0.1208], ["Si", 0.1236, 0.6264, 0.1208], ["Si", 0.3764, 0.8736, 0.1208], ["Si", 0.6236, 0.1264, 0.1208], ["Si", 0.8764, 0.3736, 0.1208], ["Si", 0.6236, 0.6264, 0.1208], ["Si", 0.8764, 0.8736, 0.1208], ["Si", 0.9976, 0.0037, 0.0818], ["Si", 0.2505, 0.2522, 0.0806], ["Si", 0.0031, 0.5026, 0.0815], ["Si", 0.2418, 0.7573, 0.0808], ["Si", 0.4978, 0.9984, 0.0814], ["Si", 0.7462, 0.2551, 0.0822], ["Si", 0.4973, 0.5043, 0.0812], ["Si", 0.7482, 0.7484, 0.0807], ["Ge", 0.1347, 0.3854, 0.0392], ["Si", 0.3751, 0.1261, 0.0418], ["Ge", 0.1034, 0.8736, 0.0376], ["Si", 0.379, 0.6409, 0.0447], ["Ge", 0.6159, 0.3752, 0.0399], ["Si", 0.8845, 0.1413, 0.0446], ["Ge", 0.6138, 0.8637, 0.0398], ["Si", 0.878, 0.6275, 0.0423], ["Si", 0.9845, 0.2821, 0.0029], ["Ge", 0.2604, 0.9841, 0.0033], ["Si", 0.0035, 0.7228, 0.9958], ["Ge", 0.2462, 0.5438, 0.9988], ["Si", 0.5182, 0.2224, 0.0019], ["Ge", 0.7416, 0.0223, 0.0108], ["Si", 0.4926, 0.8249, 0.9815], ["Ge", 0.7718, 0.484, 0.0037], ["O", 0.2731, 0.7993, 0.8105], ["Ge", 0.401, 0.3152, 0.4647], ["Ge", 0.0151, 0.46, 0.8634], ["Ge", 0.2219, 0.7998, 0.4935], ["O", 0.6314, 0.1322, 0.9941], ["O", 0.1129, 0.886, 0.7461], ["O", 0.933, 0.8018, 0.8649], ["Ge", 0.3761, 0.4199, 0.7382], ["Ge", 0.654, 0.7716, 0.7193], ["O", 0.5326, 0.4204, 0.7509], ["O", 0.3726, 0.4779, 0.6906], ["O", 0.8072, 0.9269, 0.6103], ["O", 0.7133, 0.4763, 0.4763], ["O", 0.6238, 0.4367, 0.6742], ["Ge", 0.8442, 0.1837, 0.7073], ["Ge", 0.8099, 0.9369, 0.6614], ["Ge", 0.0381, 0.9846, 0.7134], ["O", 0.4885, 0.2736, 0.8731], ["O", 0.9384, 0.7497, 0.9538], ["Ge", 0.6295, 0.5787, 0.5076], ["O", 0.7344, 0.114, 0.5572], ["O", 0.12, 0.1212, 0.4147], ["Ge", 0.8237, 0.9147, 0.8562], ["O", 0.6869, 0.8469, 0.6761], ["O", 0.7777, 0.0871, 0.6734], ["O", 0.6875, 0.3518, 0.9224], ["O", 0.9461, 0.7721, 0.5092], ["O", 0.3721, 0.9414, 0.5969], ["Ge", 0.6114, 0.8212, 0.8038], ["Ge", 0.0013, 0.74, 0.9057], ["O", 0.2393, 0.0384, 0.9546], ["Ge", 0.3651, 0.8261, 0.8522], ["O", 0.3901, 0.8903, 0.5149], ["Ge", 0.4451, 0.8498, 0.5621], ["O", 0.131, 0.8334, 0.9147], ["Ge", 0.8641, 0.6076, 0.7584], ["Ge", 0.5643, 0.2518, 0.9171], ["O", 0.4237, 0.3833, 0.5105], ["O", 0.3648, 0.1694, 0.4951], ["O", 0.9799, 0.9155, 0.4368], ["O", 0.3191, 0.9595, 0.8772], ["O", 0.1824, 0.3167, 0.6694], ["O", 0.7969, 0.7381, 0.7398], ["O", 0.5864, 0.057, 0.6214], ["Ge", 0.4335, 0.084, 0.6115], ["O", 0.1134, 0.989, 0.8197], ["O", 0.0638, 0.2191, 0.9675], ["Ge", 0.6833, 0.9942, 0.5862], ["O", 0.1182, 0.6121, 0.4148], ["O", 0.4013, 0.4286, 0.5858], ["O", 0.2541, 0.2107, 0.8225], ["O", 0.8409, 0.0154, 0.4934], ["O", 0.7475, 0.6379, 0.5395], ["Ge", 0.0479, 0.3843, 0.6866], ["O", 0.5049, 0.8809, 0.8366], ["Ge", 0.0436, 0.2366, 0.9174], ["O", 0.7135, 0.8798, 0.8921], ["O", 0.3535, 0.8528, 0.9939], ["Ge", 0.5844, 0.2777, 0.8316], ["O", 0.9432, 0.0939, 0.7365], ["O", 0.636, 0.1144, 0.908], ["Ge", 0.6665, 0.4001, 0.7228], ["O", 0.7918, 0.2659, 0.4452], ["O", 0.4663, 0.6231, 0.6318], ["O", 0.8923, 0.2127, 0.9085], ["Ge", 0.6676, 0.5091, 0.9185], ["O", 0.1572, 0.0588, 0.6901], ["O", 0.9487, 0.5089, 0.5035], ["O", 0.324, 0.2695, 0.7435], ["O", 0.1028, 0.4821, 0.8212], ["O", 0.3564, 0.704, 0.8852], ["O", 0.9479, 0.4322, 0.4339], ["Ge", 0.862, 0.1364, 0.5273], ["O", 0.9744, 0.621, 0.5796], ["O", 0.2767, 0.5144, 0.7652], ["O", 0.6182, 0.4296, 0.8237], ["O", 0.4327, 0.1833, 0.5717], ["O", 0.6031, 0.6641, 0.8106], ["O", 0.9247, 0.2875, 0.6785], ["Ge", 0.8828, 0.8734, 0.4759], ["O", 0.4683, 0.2613, 0.9584], ["O", 0.9521, 0.8958, 0.6809], ["O", 0.8849, 0.3774, 0.986], ["O", 0.7672, 0.7915, 0.4498], ["Ge", 0.3534, 0.1745, 0.7836], ["O", 0.3253, 0.0238, 0.7699], ["O", 0.6165, 0.6293, 0.4169], ["O", 0.0003, 0.1251, 0.5528], ["Ge", 0.904, 0.6281, 0.5329], ["O", 0.3964, 0.6982, 0.5619], ["O", 0.2961, 0.5311, 0.9493], ["O", 0.4618, 0.9929, 0.4451], ["Ge", 0.2104, 0.166, 0.6572], ["O", 0.8942, 0.0525, 0.8561], ["Ge", 0.1204, 0.137, 0.8358], ["Ge", 0.1178, 0.5006, 0.7707], ["Ge", 0.2101, 0.923, 0.7846], ["Ge", 0.0608, 0.5182, 0.6072], ["O", 0.5551, 0.6531, 0.7092], ["Ge", 0.3626, 0.579, 0.5951], ["Ge", 0.8527, 0.3977, 0.4764], ["O", 0.0293, 0.5894, 0.8942], ["O", 0.6017, 0.8808, 0.5603], ["Ge", 0.3631, 0.3116, 0.552], ["O", 0.4455, 0.4622, 0.4409], ["O", 0.2058, 0.2991, 0.5453], ["O", 0.0663, 0.3876, 0.7379], ["O", 0.7901, 0.9762, 0.9634], ["O", 0.7212, 0.2525, 0.7311], ["O", 0.3673, 0.1401, 0.6541], ["O", 0.2911, 0.7515, 0.4454], ["Ge", 0.8632, 0.2201, 0.8564], ["O", 0.7546, 0.8833, 0.8116], ["O", 0.1057, 0.3623, 0.8946], ["Ge", 0.3539, 0.0182, 0.4835], ["O", 0.0022, 0.2351, 0.8277], ["O", 0.0283, 0.5172, 0.6585], ["O", 0.5352, 0.9261, 0.9502], ["O", 0.1179, 0.6355, 0.9878], ["O", 0.7221, 0.2012, 0.8339], ["O", 0.5091, 0.2356, 0.4362], ["O", 0.7325, 0.5947, 0.8812], ["O", 0.1562, 0.1412, 0.61], ["Ge", 0.5071, 0.5475, 0.6741], ["Ge", 0.201, 0.9733, 0.9103], ["O", 0.2072, 0.5817, 0.6042], ["O", 0.7968, 0.4847, 0.7342], ["O", 0.8707, 0.2883, 0.5144], ["O", 0.2097, 0.9598, 0.4751], ["O", 0.0224, 0.3671, 0.5946], ["O", 0.5046, 0.1965, 0.7962], ["O", 0.2591, 0.306, 0.4396], ["O", 0.6556, 0.0931, 0.4069], ["O", 0.5768, 0.8564, 0.7551], ["Ge", 0.7039, 0.5587, 0.8319], ["Ge", 0.4065, 0.6161, 0.9248], ["O", 0.8428, 0.5847, 0.8087], ["Ge", 0.0912, 0.2371, 0.5746], ["O", 0.4933, 0.6931, 0.9608], ["O", 0.1269, 0.112, 0.8906], ["O", 0.511, 0.511, 0.9083], ["Ge", 0.6715, 0.9773, 0.9291], ["O", 0.0227, 0.6214, 0.755], ["O", 0.8702, 0.3945, 0.8586], ["O", 0.7249, 0.5682, 0.962]]}, "definitions": "The barrier for holes is the channel's valence edge less the insulator's, and that for electrons is the insulator's conduction edge less the channel's. By our own rule, the glass's valence edge passes over one filled level for every 20 anions, which in oxides usually puts it 0.2 to 0.7 eV under the highest, and with nitrogen can put it further. Its conduction edge passes over up to as many empty levels that are spread over fewer than ten atoms.", "run_times": ["r²SCAN and HSE06 on the channel's crystal in our DFT code (8 atoms): 120 s on 16 vCPUs (Intel Xeon).", "melt, quench and vibrations of the glass with PET-MAD, 6 runs (114 atoms): 2,234 to 2,953 s each on 4 vCPUs (AMD EPYC).", "r²SCAN relaxation of the glass in our DFT code, 6 runs (114 atoms): 148 to 634 s each on 16 vCPUs (AMD EPYC, Intel Xeon).", "levels of the glass in our DFT code, once with HSE06 and twice with dielectric-dependent PBE0, 6 runs (114 atoms): 408 to 4,064 s each on 16 vCPUs (AMD EPYC, Intel Xeon).", "melt and quench of the insulator on the channel with PET-MAD, 10 runs (233 atoms): 774 to 1,993 s each on 16 vCPUs (AMD EPYC, Intel Xeon).", "r²SCAN relaxation of the stack in our DFT code, 10 runs (233 atoms): 230 to 455 s each on 16 vCPUs (AMD EPYC, Intel Xeon)."]}